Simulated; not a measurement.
{"formula": "Dy2O2Te", "space_group": "I4/mmm", "property": "band gap", "method": {"name": "HSE06, without phonons or spin–orbit coupling, but for the values that name the coupling", "program": "our DFT code", "known_error": "In our tests on six semiconductors with 4f electrons in the core, HSE06's gap was narrower than the measured one, mostly an edge of absorption, by 0.35 eV on average and by up to 0.6."}, "notes": ["HSE06's band edges were sought on its k-mesh, at points where the ground state's bands lie at or near their edges, and where its own levels pointed to a narrower gap. So a place that symmetry doesn't fix is usually taken from those bands, and is only rough.", "Real 4f levels can lie within the gap, and absorb light below it.", "Coordinates of k are in the reciprocal axes of the conventional cell.", "The remaining notes are on the crystal's structure and ground state.", "A real form can lie above another if it is made at high pressure or temperature. DFT can also misrank two forms, as r²SCAN puts rutile above anatase, and hcp Co above bcc.", "Dy is calculated as trivalent, with its 4f electrons held in the core, so their moment and levels are left out. Its PAW file is pslibrary's, regenerated with an added f projector that was set by agreement with VASP.", "The ground state's values with spin–orbit coupling are our DFT code's without it, plus the changes that VASP finds in r²SCAN, since our DFT code can't add it with our PAW files that hold 4f electrons in the core."], "caution": "The crystal's structure or ground state is in some doubt; see the notes after the results.", "structure": {"cell": {"a": 3.911, "c": 12.439}, "sites": [["Dy", "4e", 0, 0, 0.3372], ["O", "4d", 0, 0.5, 0.25], ["Te", "2a", 0, 0, 0]], "relaxed_in": "r²SCAN", "starting_structure": "a measured one from the Crystallography Open Database"}, "values": {"band_gap_eV": 1.68, "gap_type": "indirect", "valence_top_at": "near k = (0.42, 0, 0.01)", "conduction_bottom_at": "zone-boundary point k = (0.5, 0.5, 0)", "least_direct_gap_eV": 2.96, "least_direct_gap_at": "zone-boundary point k = (0, 0, 1)", "band_gap_with_spin_orbit_eV": 1.65, "least_direct_gap_with_spin_orbit_eV": 2.68}, "ground_state": {"method": "r²SCAN", "program": "our DFT code", "energy_above_hull_meV_per_atom": 8, "band_gap_eV": 1.46, "band_gap_with_spin_orbit_eV": 1.43, "magnetic_order_without_4f_moments": "none"}, "notes_on_the_results": {"notes": ["The gap with spin–orbit coupling is HSE06's, less the 0.03 eV that the coupling takes from the gap in VASP's r²SCAN on this structure. That is only an estimate. The least direct gap with it is estimated in the same way. The coupling can't be added in our DFT code, since our PAW files with 4f electrons in the core are only scalar-relativistic.", "The remaining notes are on the crystal's structure and ground state.", "The crystal lies 8 meV per atom above another structure of this formula, one from our own calculations in space group Pnma."]}, "run_times": {"this_property": ["Our DFT code, HSE06 single point with band energies (5 atoms, 147 k-points, bands at 5 k-points): 55 s on 16 vCPUs (AMD EPYC)."]}}